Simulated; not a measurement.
{"formula": "HoCuPb", "space_group": "P6_3mc", "property": "orbital make-up of the electronic states", "method": {"name": "r²SCAN, with Löwdin's projections of the states", "program": "our DFT code", "known_error": "In our tests on 61 crystals, our DFT code and VASP agreed within 0.05 eV on a centre and 1 point on a share nine times in ten, but another choice of orbitals often changes a share by 10 to 60% of itself, and typically moves a centre by 0.1 eV, or by 0.3 for an early metal's d and 0.7 for a metal's p."}, "notes": ["Our DFT code projects the states on free atoms' orbitals, made orthogonal by Löwdin's method, and our own script averages over energy, so counts and shares are approximate.", "A shell's centre is the mean energy of the middle 80% of its filled states, over all its element's atoms, and its marks are the means around their 10% and 90% points. Its count includes its share of the bonds, so a formally empty shell has one too.", "Energies are from the Fermi level, and states are counted down to −12 eV, or −17 for Ho 5d, Pb 6s and Pb 6p. A shell may have gaps between its marks, so its centre is a mean and needn't be a level. Weight in a distant band can pull a mark far out, and the centre too.", "Densities of states are of both spins, and are converged to about 5%, except beside narrow peaks and in dips. Those at the Fermi level are averaged over about 0.1 eV, so beside a steep edge they take in its tail.", "The rest of the states lies in shells that aren't named, such as most elements' outer s, or in no orbital, as between the atoms. Most metals' empty p shells aren't projected on, so their neighbours' counts and shares take in part of that weight.", "The d shell of Ho is wide enough to take in part of the neighbours' states, so its weight in the filled states and at the Fermi level can be too high.", "These states are calculated without spin–orbit coupling, which would split Pb 6p.", "The remaining notes are on the crystal's structure and ground state.", "A real form can lie above another if it is made at high pressure or temperature. DFT can also misrank two forms, as r²SCAN puts rutile above anatase, and hcp Co above bcc.", "Ho is calculated as trivalent, with its 4f electrons held in the core, so their moment and levels are left out. Its PAW file is pslibrary's, regenerated with an added f projector that was set by agreement with VASP.", "The ground state's values with spin–orbit coupling are our DFT code's without it, plus the changes that VASP finds in r²SCAN, since our DFT code can't add it with our PAW files that hold 4f electrons in the core."], "values": {"filled_shells": {"Ho 5d": {"electrons_per_atom": 2.2, "centre_eV": -2.63, "lower_mark_eV": -7.4, "upper_mark_eV": -0.8}, "Cu 3d": {"electrons_per_atom": 9.7, "centre_eV": -3.48, "lower_mark_eV": -4.0, "upper_mark_eV": -2.8}, "Pb 6s": {"electrons_per_atom": 1.5, "centre_eV": -9.54, "lower_mark_eV": -10.3, "upper_mark_eV": -6.2}, "Pb 6p": {"electrons_per_atom": 3.3, "centre_eV": -2.79, "lower_mark_eV": -5.0, "upper_mark_eV": -1.2}}, "states_at_the_fermi_level_per_eV_per_atom": 0.12, "mean_states_per_eV_per_atom_in_ranges_from_the_fermi_level": {"−1.5 to 0 eV": 0.41, "−0.3 to 0 eV": 0.072, "0 to 0.3 eV": 0.21, "0 to 1.5 eV": 0.43}, "shares_at_the_fermi_level_percent": {"Ho 5d": 61, "Pb 6p": 20, "Cu 3d": 9, "Pb 6s": 1, "the rest": 9}, "states_at_the_fermi_level_per_eV_per_atom_of_its_element": {"Ho 5d": 0.22, "Cu 3d": 0.033, "Pb 6s": 0.003, "Pb 6p": 0.072}}, "structure": {"cell": {"a": 4.555, "c": 7.335}, "sites": [["Ho", "2a", 0, 0, 0], ["Cu", "2b", "1/3", "2/3", 0.1677], ["Pb", "2b", "1/3", "2/3", 0.7696]], "relaxed_in": "r²SCAN", "starting_structure": "a calculated one from the Materials Project"}, "ground_state": {"method": "r²SCAN", "program": "our DFT code", "energy_above_hull_meV_per_atom": 28, "magnetic_order_without_4f_moments": "none"}, "notes_on_the_results": {"notes": ["Within 1.5 eV of the Fermi level the density of states, per eV and atom and averaged over about 0.1 eV, is highest (1.14) at the lower end of that range. Within 1.5 eV of the Fermi level it is lowest (0.060) at −0.20 eV.", "The remaining notes are on the crystal's structure and ground state.", "The crystal lies 28 meV per atom above another structure of this formula, one built by analogy with a form of HoAuPb, in space group F-43m."]}, "run_times": {"this_property": ["Our DFT code, r²SCAN single point with density of states (6 atoms, 405 k-points, 2,601-point k-mesh for the density of states): 55 s on 4 vCPUs (AMD EPYC)."]}}